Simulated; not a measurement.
{"material": "amorphous SiO₂/largely crystalline HfO₂ with an oxide layer of 50% Sc and 50% Ta, at 10.9×10¹⁴ cations/cm²", "family": "thinner and thicker dipole layers between amorphous silica and largely crystalline hafnia", "design": {"dopant": "Ta", "codopant": "Sc", "share": 50, "cations": 12}, "added_cations_1e14_per_cm2": {"Sc": 5.44, "Ta": 5.44}, "method": "Learned potentials made this structure. NEP89 quenched the two films, and PET-MAD relaxed them, and then, with every mass set to 25 u, melted the middle of the stack at 5000 K, held it at 3200 K for 4.5 ps, cooled it to 1400 K in 9 ps and then to 100 K, and relaxed it. r²SCAN at 500 eV (PAW, Γ point, dipole correction) then relaxed it for up to 12 steps, towards 0.12 eV/Å. Atoms tagged 0 stayed where the potentials put them, and those tagged 2 moved as one body. The undoped stacks' and crystalline oxides' values were calculated beforehand in the DFT code, with the same PAW files. A threshold shift is the vacuum step of a blank, which is the same stack with a layer of HfO₂, less this stack's. The blank's layer has as many cations as this one. What HSE06 adds to the blank is taken from a blank with eight. No cell was tested for whether bonds still join the silica to the hafnia.", "check_against_measurements": "At this dose the method failed its check. With La, Al and Y, mean shifts from the blank were 0.37 V off, where predicting no shift gives 0.29, though the three came out in the measured order. From the stack with no layer, which wasn't the check's zero, they were 0.20 V off. The measured values were interpolated or scaled from other doses, and the other elements and quantities are unchecked at this one. Measured with Sc alone, in other stacks: −0.05 V for a whole film of its oxide, with fixed charge taken out (Adachi et al., ECS Transactions 11(4), 157, 2007). Measured with Ta alone, in other stacks: about +0.1 V from a cap of unknown dose (Sato et al., VLSI Symposium 2008).", "limits": "There is no silicon channel, gate metal or fixed charge, and the layer was put at the interface by hand. The potentials have no explicit long-range electrostatics. PET-MAD's energies favour large dipoles more than r²SCAN's do, so it probably exaggerates differences between layers. The slab's free faces can set its gap. The melt's height is fixed by an assumed volume for each oxide, which the added thickness mostly repeats.", "note": "This is one small glass. Its step scatters from glass to glass by 0.6 to 1.2 V, depending on the layer, so only the mean of many is a prediction. A state's shares are as the DFT code divides it among the atoms, and another division would give other shares.", "zero_of_the_shifts": "The blank only adds HfO₂ to HfO₂, which should shift nothing, yet its vacuum step lies 0.41 ± 0.05 V from that of the stack with no layer, for an unknown cause. So the zero of these shifts is unsure by about that much, and those from the blank were mostly more negative than the measured ones. This layer's mean shift is negative from the blank and positive from the stack with no layer, so the calculation doesn't show which way it moves a threshold.", "threshold_shift_of_all_cells_V": {"mean": -0.111, "standard_error": 0.075, "cells": 128, "mean_from_the_stack_with_no_layer": 0.299}, "r2SCAN": {"vacuum_step_hafnia_less_silica_eV": -1.792, "slab_gap_eV": 3.995, "highest_filled_state_shares": {"O": 0.95, "Si": 0.01, "Hf": 0.01, "Ta": 0.01, "Sc": 0.02}, "lowest_empty_state_shares": {"O": 0.39, "Si": 0.0, "Hf": 0.61, "Ta": 0.0, "Sc": 0.0}, "threshold_shift_V": 0.446, "largest_force_left_eV_per_angstrom": 0.06, "dopants": {"Sc": {"effective_coordination_number": 4.41, "oxygen_bond_angstrom": 2.057, "share_of_its_oxygens_on_Si": 0.18, "share_of_its_oxygens_on_Hf": 0.36}, "Ta": {"effective_coordination_number": 4.88, "oxygen_bond_angstrom": 1.931, "share_of_its_oxygens_on_Si": 0.27, "share_of_its_oxygens_on_Hf": 0.31}}, "Si_O_Si_bridges": 43, "oxygens_on_one_Si": 10, "O_O_bonds": 0}, "HSE06_on_that_structure": {"vacuum_step_hafnia_less_silica_eV": -1.909, "slab_gap_eV": 5.008}, "structure_from_the_learned_potentials": {"cell_angstrom": [10.5, 10.5, 31.0], "elements": "O Si Si Si O O O Si O O O O O O O Si O O Si Si O O Si O O Si O O Si O Si O Si O Si O O O Si O O O O O Si Si O O O Si O O O O Si O O Si O O O O O Si O Si O Si Si Si O O O O Hf O O O Hf Hf O Hf O Hf Hf O O Hf O O O O Hf O O O O Hf Hf O O O Hf O O Hf O O O O Hf O Hf Hf O O Hf Hf Hf O O O O O O O O O Hf O O Hf Hf Hf Hf O O O O Hf O O O O Ta O O O O O Ta Sc O O Sc O O O Ta O O Sc O O O O O O Ta Ta O O Ta O O O Sc O Sc Sc", "tags": "000101011001010100111011011100010111100000010000100101010111101011000101121212111112222212121112122222221121222112121211212212111121221211222111111111111111111111111111111111111111", "positions_angstrom": [[7.743, 0.365, 5.76], [9.655, 6.299, 8.378], [7.18, 1.645, 6.635], [2.991, 6.992, 12.203], [1.966, 5.513, 5.962], [2.84, 3.896, 9.94], [10.245, 7.582, 7.593], [2.301, 9.481, 10.536], [2.675, 7.973, 10.953], [6.762, 8.245, 5.565], [7.498, 1.3, 8.213], [0.838, 10.122, 10.868], [8.402, 5.485, 7.728], [1.576, 1.157, 13.182], [0.429, 5.288, 8.3], [8.736, 8.812, 13.258], [3.124, 0.401, 6.986], [3.268, 7.054, 7.724], [10.353, 10.034, 15.657], [3.524, 4.046, 11.395], [2.682, 5.331, 12.058], [9.973, 4.476, 6.008], [5.512, 6.134, 11.249], [3.909, 0.544, 13.919], [5.882, 6.712, 7.553], [8.708, 6.674, 11.388], [8.018, 10.165, 12.741], [7.073, 10.107, 10.331], [1.796, 0.036, 7.856], [5.55, 1.588, 6.435], [4.544, 6.226, 8.311], [9.546, 9.29, 16.887], [3.195, 3.532, 8.402], [9.304, 6.554, 9.906], [0.553, 2.359, 12.753], [9.998, 6.156, 15.006], [7.07, 6.499, 11.277], [1.057, 1.199, 8.75], [6.973, 10.341, 8.762], [4.412, 6.795, 5.426], [4.245, 4.676, 7.928], [9.366, 8.758, 5.574], [4.045, 2.17, 8.511], [5.074, 4.568, 11.382], [7.913, 9.271, 6.154], [8.308, 4.665, 6.331], [7.144, 5.593, 5.527], [2.264, 9.379, 8.902], [9.529, 1.997, 13.121], [2.872, 6.86, 6.146], [5.365, 10.351, 8.404], [4.81, 6.572, 9.856], [7.734, 9.245, 7.803], [3.511, 2.627, 12.188], [6.051, 6.814, 5.941], [0.714, 2.367, 11.12], [7.751, 3.126, 6.305], [7.926, 0.531, 11.368], [9.237, 8.132, 11.869], [3.786, 8.539, 14.922], [4.667, 6.984, 12.43], [1.903, 3.441, 7.39], [1.922, 7.377, 13.298], [0.908, 4.65, 6.868], [9.275, 5.652, 12.513], [3.112, 1.088, 12.61], [0.64, 10.018, 6.885], [0.274, 8.526, 6.394], [4.538, 0.976, 7.553], [0.318, 1.038, 10.237], [1.712, 7.989, 5.756], [9.217, 0.903, 10.429], [5.269, 3.443, 17.123], [2.143, 5.747, 23.753], [9.974, 2.242, 21.411], [10.116, 2.252, 23.546], [10.194, 7.395, 18.92], [2.144, 9.248, 23.756], [4.841, 2.202, 21.474], [4.802, 5.66, 21.294], [8.807, 0.541, 21.662], [9.941, 5.536, 21.458], [0.762, 9.528, 19.805], [3.609, 9.246, 25.153], [6.274, 0.503, 24.051], [7.389, 2.254, 23.754], [4.861, 5.752, 23.569], [6.274, 7.501, 24.052], [0.145, 3.876, 17.285], [4.904, 0.5, 25.526], [2.825, 4.002, 18.233], [7.719, 4.003, 25.57], [9.982, 9.419, 21.364], [6.071, 4.021, 21.913], [0.813, 4.009, 21.907], [7.386, 9.253, 23.756], [8.659, 2.264, 19.84], [3.609, 2.246, 25.153], [8.866, 2.251, 25.134], [10.158, 7.502, 25.501], [7.718, 0.504, 25.569], [10.114, 5.75, 23.546], [3.608, 5.746, 25.151], [4.861, 9.252, 23.57], [0.368, 7.492, 21.704], [2.172, 0.416, 20.263], [2.461, 7.496, 25.57], [7.172, 0.623, 17.994], [2.461, 3.996, 25.569], [4.904, 7.498, 25.526], [1.029, 0.496, 24.034], [8.539, 5.682, 20.054], [1.638, 7.5, 19.782], [1.029, 3.996, 24.031], [3.574, 0.615, 21.674], [2.461, 0.496, 25.574], [7.387, 3.964, 20.147], [8.866, 5.75, 25.134], [2.076, 4.041, 20.061], [3.615, 3.76, 21.294], [10.159, 3.998, 25.502], [0.64, 5.403, 19.793], [10.156, 0.501, 25.502], [4.904, 4.0, 25.528], [3.082, 8.906, 20.448], [4.862, 2.253, 23.57], [6.14, 0.49, 21.926], [5.676, 9.875, 19.728], [4.797, 9.328, 21.406], [2.983, 6.109, 20.56], [2.144, 2.245, 23.756], [5.707, 9.686, 17.614], [1.028, 7.497, 24.032], [8.865, 9.251, 25.134], [7.379, 0.6, 20.097], [7.388, 5.752, 23.754], [10.033, 1.088, 15.8], [8.77, 3.881, 21.767], [7.719, 7.501, 25.568], [6.274, 4.002, 24.052], [10.114, 9.251, 23.546], [1.086, 2.213, 20.058], [0.832, 0.458, 21.908], [6.103, 2.284, 19.944], [3.313, 10.424, 15.659], [8.508, 9.254, 19.907], [2.371, 5.878, 15.446], [1.486, 9.796, 15.759], [4.76, 0.904, 16.657], [4.808, 6.719, 16.687], [3.118, 7.307, 16.332], [6.517, 5.874, 17.594], [7.707, 4.103, 18.04], [6.903, 1.933, 15.021], [6.962, 2.387, 16.954], [2.452, 1.812, 16.194], [3.692, 9.296, 17.264], [6.77, 7.987, 18.23], [7.75, 2.657, 13.573], [6.815, 5.911, 15.454], [8.866, 3.77, 14.979], [5.849, 7.67, 14.822], [9.863, 9.27, 14.31], [5.61, 7.491, 21.813], [5.819, 5.342, 19.623], [7.736, 7.655, 13.867], [6.346, 9.157, 15.833], [3.508, 1.513, 19.126], [8.724, 8.222, 18.164], [3.691, 2.507, 17.5], [8.484, 6.543, 17.274], [2.149, 7.267, 17.934], [8.352, 5.569, 14.365], [7.159, 1.851, 11.899], [7.124, 4.357, 13.259], [0.932, 3.628, 13.702], [9.662, 5.235, 18.197], [3.279, 0.058, 11.338], [1.083, 5.714, 13.917], [0.261, 2.894, 15.695]]}, "structure_after_r2SCAN": {"cell_angstrom": [10.5, 10.5, 31.0], "elements": "O Si Si Si O O O Si O O O O O O O Si O O Si Si O O Si O O Si O O Si O Si O Si O Si O O O Si O O O O O Si Si O O O Si O O O O Si O O Si O O O O O Si O Si O Si Si Si O O O O Hf O O O Hf Hf O Hf O Hf Hf O O Hf O O O O Hf O O O O Hf Hf O O O Hf O O Hf O O O O Hf O Hf Hf O O Hf Hf Hf O O O O O O O O O Hf O O Hf Hf Hf Hf O O O O Hf O O O O Ta O O O O O Ta Sc O O Sc O O O Ta O O Sc O O O O O O Ta Ta O O Ta O O O Sc O Sc Sc", "tags": "000101011001010100111011011100010111100000010000100101010111101011000101121212111112222212121112122222221121222112121211212212111121221211222111111111111111111111111111111111111111", "positions_angstrom": [[7.743, 0.365, 5.76], [9.655, 6.299, 8.378], [7.18, 1.645, 6.635], [3.01, 6.977, 12.187], [1.966, 5.513, 5.962], [2.845, 3.886, 9.943], [10.245, 7.582, 7.593], [2.325, 9.478, 10.529], [2.724, 7.976, 10.945], [6.762, 8.245, 5.565], [7.498, 1.3, 8.213], [0.863, 10.109, 10.876], [8.402, 5.485, 7.728], [1.617, 1.122, 13.164], [0.429, 5.288, 8.3], [8.718, 8.79, 13.235], [3.124, 0.401, 6.986], [3.268, 7.054, 7.724], [10.34, 9.981, 15.637], [3.547, 4.026, 11.388], [2.71, 5.315, 12.044], [9.973, 4.476, 6.008], [5.533, 6.105, 11.24], [3.946, 0.459, 13.864], [5.882, 6.712, 7.553], [8.729, 6.648, 11.391], [7.992, 10.144, 12.737], [7.069, 10.102, 10.33], [1.796, 0.036, 7.856], [5.55, 1.588, 6.435], [4.544, 6.226, 8.311], [9.561, 9.19, 16.849], [3.195, 3.532, 8.402], [9.318, 6.529, 9.91], [0.59, 2.32, 12.739], [10.029, 6.124, 15.0], [7.093, 6.451, 11.286], [1.057, 1.199, 8.75], [6.973, 10.341, 8.762], [4.412, 6.795, 5.426], [4.245, 4.676, 7.928], [9.366, 8.758, 5.574], [4.045, 2.17, 8.511], [5.097, 4.541, 11.373], [7.913, 9.271, 6.154], [8.308, 4.665, 6.331], [7.144, 5.593, 5.527], [2.264, 9.379, 8.902], [9.579, 1.938, 13.132], [2.872, 6.86, 6.146], [5.365, 10.351, 8.404], [4.825, 6.557, 9.857], [7.734, 9.245, 7.803], [3.537, 2.613, 12.19], [6.051, 6.814, 5.941], [0.728, 2.348, 11.111], [7.751, 3.126, 6.305], [7.934, 0.514, 11.362], [9.228, 8.124, 11.846], [3.783, 8.431, 14.858], [4.69, 6.951, 12.43], [1.903, 3.441, 7.39], [1.915, 7.355, 13.259], [0.908, 4.65, 6.868], [9.334, 5.646, 12.519], [3.148, 1.064, 12.584], [0.64, 10.018, 6.885], [0.274, 8.526, 6.394], [4.538, 0.976, 7.553], [0.331, 1.016, 10.236], [1.712, 7.989, 5.756], [9.232, 0.866, 10.427], [5.336, 3.274, 17.096], [2.102, 5.585, 23.694], [9.962, 2.09, 21.339], [10.075, 2.089, 23.487], [10.174, 7.269, 18.866], [2.103, 9.085, 23.697], [4.827, 2.049, 21.411], [4.78, 5.501, 21.227], [8.795, 0.393, 21.602], [9.935, 5.39, 21.397], [0.75, 9.382, 19.748], [3.568, 9.084, 25.094], [6.233, 0.341, 23.992], [7.348, 2.092, 23.695], [4.82, 5.59, 23.51], [6.233, 7.339, 23.992], [0.185, 3.766, 17.276], [4.863, 0.338, 25.467], [2.872, 3.868, 18.188], [7.679, 3.841, 25.511], [9.969, 9.27, 21.295], [6.052, 3.867, 21.86], [0.799, 3.857, 21.85], [7.345, 9.09, 23.697], [8.651, 2.112, 19.771], [3.568, 2.083, 25.094], [8.825, 2.089, 25.075], [10.117, 7.339, 25.442], [7.677, 0.342, 25.51], [10.074, 5.588, 23.487], [3.567, 5.584, 25.092], [4.82, 9.089, 23.511], [0.358, 7.341, 21.658], [2.16, 0.268, 20.19], [2.42, 7.333, 25.51], [7.154, 0.478, 17.941], [2.42, 3.834, 25.51], [4.864, 7.335, 25.467], [0.988, 0.334, 23.975], [8.522, 5.556, 20.016], [1.627, 7.353, 19.716], [0.988, 3.834, 23.972], [3.557, 0.468, 21.597], [2.42, 0.334, 25.515], [7.38, 3.828, 20.1], [8.825, 5.588, 25.074], [2.065, 3.899, 19.983], [3.604, 3.6, 21.21], [10.119, 3.836, 25.443], [0.625, 5.264, 19.738], [10.116, 0.339, 25.443], [4.864, 3.838, 25.468], [3.07, 8.746, 20.393], [4.821, 2.091, 23.511], [6.121, 0.335, 21.867], [5.664, 9.716, 19.673], [4.774, 9.17, 21.34], [2.968, 5.949, 20.492], [2.103, 2.083, 23.696], [5.684, 9.553, 17.563], [0.988, 7.335, 23.972], [8.824, 9.088, 25.075], [7.367, 0.452, 20.044], [7.347, 5.589, 23.695], [10.022, 1.032, 15.822], [8.76, 3.727, 21.699], [7.678, 7.339, 25.509], [6.233, 3.84, 23.993], [10.073, 9.089, 23.487], [1.079, 2.066, 20.007], [0.814, 0.299, 21.849], [6.095, 2.142, 19.889], [3.303, 10.315, 15.579], [8.498, 9.124, 19.84], [2.377, 5.773, 15.366], [1.471, 9.733, 15.708], [4.729, 0.754, 16.591], [4.789, 6.582, 16.639], [3.116, 7.191, 16.273], [6.51, 5.77, 17.543], [7.739, 3.994, 18.006], [6.944, 1.852, 15.002], [7.07, 2.277, 16.935], [2.468, 1.755, 16.107], [3.667, 9.161, 17.182], [6.758, 7.846, 18.183], [7.803, 2.61, 13.577], [6.808, 5.851, 15.408], [8.915, 3.727, 14.973], [5.841, 7.579, 14.744], [9.849, 9.249, 14.278], [5.586, 7.333, 21.766], [5.816, 5.203, 19.575], [7.746, 7.606, 13.835], [6.35, 9.027, 15.805], [3.487, 1.343, 19.026], [8.711, 8.102, 18.093], [3.725, 2.381, 17.427], [8.481, 6.421, 17.207], [2.138, 7.126, 17.875], [8.387, 5.532, 14.364], [7.199, 1.856, 11.88], [7.197, 4.317, 13.244], [0.97, 3.59, 13.676], [9.664, 5.125, 18.142], [3.312, 0.067, 11.291], [1.07, 5.677, 13.839], [0.343, 2.809, 15.677]]}, "run_times": ["melt and quench of 2 cells with the learned potential PET-MAD, 64 runs (180 atoms): 2,666 to 7,675 s each on 4 vCPUs (AMD EPYC, Intel Xeon).", "r²SCAN relaxation, 128 runs (180 atoms): 144 to 955 s each on 16 vCPUs (AMD EPYC, Intel Xeon).", "HSE06 single point, 4 runs (180 atoms): 532 to 933 s each on 16 vCPUs (AMD EPYC)."]}